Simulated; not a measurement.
{"formula": "Ca5Ga2As", "space_group": "I4/mcm", "property": "orbital make-up of the electronic states", "method": {"name": "r²SCAN, with Löwdin's projections of the states", "program": "our DFT code", "known_error": "In our tests on 61 crystals, our DFT code and VASP agreed within 0.05 eV on a centre and 1 point on a share nine times in ten, but another choice of orbitals often changes a share by 10 to 60% of itself, and typically moves a centre by 0.1 eV, or by 0.3 for an early metal's d and 0.7 for a metal's p."}, "notes": ["Our DFT code projects the states on free atoms' orbitals, made orthogonal by Löwdin's method, and our own script averages over energy, so counts and shares are approximate.", "A shell's centre is the mean energy of the middle 80% of its filled states, over all its element's atoms, and its marks are the means around their 10% and 90% points. Its count includes its share of the bonds, so a formally empty shell has one too.", "Energies are from the Fermi level, and states are counted down to −17 eV. A shell may have gaps between its marks, so its centre is a mean and needn't be a level. Weight in a distant band can pull a mark far out, and the centre too.", "Densities of states are of both spins, and are converged to about 5%, except beside narrow peaks and in dips. Those at the Fermi level are averaged over about 0.1 eV, so beside a steep edge they take in its tail.", "The rest of the states lies in shells that aren't named, such as most elements' outer s, or in no orbital, as between the atoms. Most metals' empty p shells aren't projected on, so their neighbours' counts and shares take in part of that weight.", "The empty d shell of Ca is projected on for the shares, and not for the counts.", "The d shell of Ca is wide enough to take in part of the neighbours' states, so its weight at the Fermi level can be too high."], "caution": "The crystal's structure or ground state is in some doubt; see the notes after the results.", "structure": {"cell": {"a": 7.851, "c": 14.326}, "sites": [["Ca", "4c", 0, 0, 0], ["Ca", "16l", 0.174, 0.674, 0.1443], ["Ga", "8h", 0.3863, 0.8863, 0], ["As", "4a", 0, 0, 0.25]], "relaxed_in": "r²SCAN", "starting_structure": "a calculated one from the Alexandria database"}, "values": {"filled_shells": {"Ga 4s": {"electrons_per_atom": 1.5, "centre_eV": -5.92, "lower_mark_eV": -7.4, "upper_mark_eV": -3.1}, "Ga 4p": {"electrons_per_atom": 3.3, "centre_eV": -1.31, "lower_mark_eV": -4.0, "upper_mark_eV": -0.3}, "As 4s": {"electrons_per_atom": 1.8, "centre_eV": -10.51, "lower_mark_eV": -10.6, "upper_mark_eV": -9.4}, "As 4p": {"electrons_per_atom": 4.9, "centre_eV": -2.51, "lower_mark_eV": -3.2, "upper_mark_eV": -1.2}}, "states_at_the_fermi_level_per_eV_per_atom": 0.48, "mean_states_per_eV_per_atom_in_ranges_from_the_fermi_level": {"−1.5 to 0 eV": 0.57, "−0.3 to 0 eV": 0.58, "0 to 0.3 eV": 0.62, "0 to 1.5 eV": 0.53}, "shares_at_the_fermi_level_percent": {"Ca 3d": 47, "Ga 4p": 37, "As 4p": 3, "the rest": 13}, "states_at_the_fermi_level_per_eV_per_atom_of_its_element": {"Ca 3d": 0.36, "Ga 4s": 0.009, "Ga 4p": 0.71, "As 4s": 0.01, "As 4p": 0.12}}, "ground_state": {"method": "r²SCAN", "program": "our DFT code", "energy_above_hull_meV_per_atom": 60, "magnetic_order": "ferromagnetic", "kind_of_order_is_decided_in_this_method": false}, "notes_on_the_results": {"notes": ["Within 1.5 eV of the Fermi level the density of states, per eV and atom and averaged over about 0.1 eV, is highest (1.38) at the upper end of that range. Within 1.5 eV of the Fermi level it is lowest (0.19) at +0.55 eV.", "The remaining notes are on the crystal's structure and ground state.", "The magnetic order is undecided, since the lowest states are too close to rank with confidence. DFT often gives a metal weak moments that the real one lacks, so this one's may not be real.", "In its magnetic order, a distortion shifts atoms by up to 0.01 Å, which is averaged out in the structure that is given."]}, "run_times": {"this_property": ["Our DFT code, r²SCAN single point with density of states, 2 runs (16 atoms, 5×5×5 k-mesh, 10×10×10 k-mesh for the density of states, spin-polarised): 6.2 to 7.2 min each on 16 vCPUs (AMD EPYC).", "Of these, the runs added for the analysis of the shells (methods run: r²SCAN) used 99 vCPU-minutes.", "Of these, the runs added for the analysis of the Fermi level (methods run: r²SCAN) used 1.9 vCPU-hours.", "A calculation may also rest on runs that weren't added for it."]}}